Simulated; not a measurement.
{"formula": "ScSb2", "space_group": "Pnma", "property": "electric field gradients and quadrupole couplings", "method": {"name": "r²SCAN", "program": "dft", "known_error": "In our tests on 74 crystals, 83 quadrupole couplings of various elements lay typically 10% from the measured ones, and within 25% four times in five, though small ones can be far off."}, "notes": ["The gradients are for atoms at rest. Vzz is the tensor's principal value of largest size. A coupling is the size of eQVzz/h, for the isotope's tabulated quadrupole moment Q (Stone, IAEA, INDC(NDS)-0833, 2021). A site's number counts its element's sites in the structure's order.", "Spin–orbit coupling is left out, which can move the gradients at and beside Sb. In our tests it moved some heavy elements' by next to nothing, and Bi's in Bi₂Se₃ by over half."], "caution": "Some of these results are doubtful; see the notes after them.", "structure": {"cell": {"a": 7.375, "b": 3.974, "c": 10.102}, "sites": [["Sc", "4c", 0.237, 0.25, 0.1587], ["Sb", "4c", 0.0805, 0.25, 0.8428], ["Sb", "4c", 0.1346, 0.25, 0.4493]], "relaxed_in": "r²SCAN", "starting_structure": "a calculated one from the Alexandria database"}, "values": {"sites": {"Sc": {"Vzz_1e21_V_per_m2": 0.67, "asymmetry": 0.72, "isotope": "45Sc", "quadrupole_coupling_size_MHz": 3.55, "highest_NQR_line_MHz": 0.719}, "Sb1": {"Vzz_1e21_V_per_m2": 22.6, "asymmetry": 0.7, "Vzz_axis": "at 85° to its shortest bond (to Sc)", "isotope": "121Sb", "quadrupole_coupling_size_MHz": 297, "highest_NQR_line_MHz": 82.6}, "Sb2": {"Vzz_1e21_V_per_m2": -34.2, "asymmetry": 0.12, "Vzz_axis": "at 89° to its shortest bond (to Sb)", "isotope": "121Sb", "quadrupole_coupling_size_MHz": 449, "highest_NQR_line_MHz": 134}}}, "ground_state": {"method": "r²SCAN", "program": "dft", "energy_above_hull_meV_per_atom": 88, "magnetic_order": "none"}, "notes_on_the_results": {"notes": ["By Löwdin's projections, Sb1's p orbital along the axis of Vzz holds 1.08 electrons, and the two across it 1.29 each on average; Sb2's p orbital along the axis of Vzz holds 1.40 electrons, and the two across it 1.02 each on average. These counts move charge from anions to cations, so they compare only between sites with like neighbours, and to about 0.03 electron. In our tests such counts followed large changes of a gradient, but not always those of about 10%.", "At Sc, a coarser mesh of k-points may change the gradient by up to a quarter, or by 0.04 × 10²¹ V/m² where it is small."]}, "run_times": {"this_property": ["r²SCAN single point with electric field gradients, 2 runs (12 atoms): 12 s (320 k-points) and 15 s (650 k-points) on 16 vCPUs (AMD EPYC).", "r²SCAN single point (12 atoms, 320 k-points): 18 s on 16 vCPUs (AMD EPYC).", "Together these used 12 vCPU-minutes."]}}